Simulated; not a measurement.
{"series": "Core levels of the products of the adsorption of HF on the bare nonpolar faces of hexagonal semiconductors", "what_changes": "the compound", "about": "These values are gathered from the members' own records, and the series may have further members that aren't given here. A pair of members is compared in the methods that have both. The methods disagree on it if two put it in opposite orders, each by more than any stated margin, and it's otherwise too close to tell if one is within that margin. Signs are counted likewise. A percentage is null where the mean size is within the margin. Agreement between methods doesn't show that they're right.", "quantities": [{"quantity": "F 1s binding energy from the clean face's vacuum level, in eV", "methods_and_checks": ["Plane-wave PAW DFT in VASP 6.6.1, as the difference of total energies with and without a core hole, corrected on a surface for the hole's periodic images. Each functional takes the same structure, which r²SCAN+rVV10 in our DFT code relaxed, mostly from a learned potential's proposal. Each element's binding energies are tied to one measured line, so the functionals' agreement on their size shows little, and it's their changes between members that test them. The runs have a frozen core, and on our test molecules r²SCAN's 2p shifts of Al, Si, P and S were on average 6 to 7% larger than all-electron PySCF's, by up to 0.6 eV, and some metals' were off by as large a share or more. A small shift whose initial- and final-state parts nearly cancel can be off by a larger one. A member with unlike atoms of an element gives the sort that its note names. Unless the quantity names an element, that atom can be of another element from one member to the next, as the one that binds comes first. Outside metals each face has its own zero, its vacuum level, so a change of binding energy between faces includes that of their potentials, and spectra wouldn't show it as it stands. Members can differ in their site and coverage, and their own records have the known errors."], "members": [{"member": "bare 4H-SiC(11-20)", "note": "1s of F, bonded to Si of the surface", "r²SCAN": 690.61, "HSE06": 690.49, "PBEsol": 690.61}, {"member": "bare AlN(10-10)", "note": "1s of F, bonded to Al of the surface; its sort is unchecked against measurements", "r²SCAN": 689.25, "HSE06": 689.13, "PBEsol": 689.29}, {"member": "bare GaN(10-10)", "note": "1s of F, bonded to Ga of the surface; its sort is unchecked against measurements", "r²SCAN": 688.67, "HSE06": 688.57, "PBEsol": 688.75}, {"member": "bare wurtzite ZnO(10-10)", "note": "1s of F, bonded to 2 Zn of the surface; its sort is unchecked against measurements", "r²SCAN": 688.88, "HSE06": 688.77, "PBEsol": 688.9}], "agreement": {"margin": 0.1, "all methods": {"on_each_member's_sign": {"agree": 4, "disagree": 0}, "on_each_pair's_order": {"agree": 6, "disagree": 0}}, "HSE06 against r²SCAN": {"on_each_member's_sign": {"agree": 4, "disagree": 0}, "on_each_pair's_order": {"agree": 6, "disagree": 0}, "mean_difference": -0.112, "mean_absolute_difference_as_percent_of_the_mean_size": 0.0, "mean_absolute_difference_in_changes_between_members_as_percent_of_their_mean_size": 1.1}, "PBEsol against r²SCAN": {"on_each_member's_sign": {"agree": 4, "disagree": 0}, "on_each_pair's_order": {"agree": 6, "disagree": 0}, "mean_difference": 0.035, "mean_absolute_difference_as_percent_of_the_mean_size": 0.0, "mean_absolute_difference_in_changes_between_members_as_percent_of_their_mean_size": 4.2}}}, {"quantity": "shift from free HF's F bonded to H, in eV", "methods_and_checks": ["Plane-wave PAW DFT in VASP 6.6.1, as the difference of total energies with and without a core hole, corrected on a surface for the hole's periodic images. Each functional takes the same structure, which r²SCAN+rVV10 in our DFT code relaxed, mostly from a learned potential's proposal. Each element's binding energies are tied to one measured line, so the functionals' agreement on their size shows little, and it's their changes between members that test them. The runs have a frozen core, and on our test molecules r²SCAN's 2p shifts of Al, Si, P and S were on average 6 to 7% larger than all-electron PySCF's, by up to 0.6 eV, and some metals' were off by as large a share or more. A small shift whose initial- and final-state parts nearly cancel can be off by a larger one. A member with unlike atoms of an element gives the sort that its note names. Unless the quantity names an element, that atom can be of another element from one member to the next, as the one that binds comes first. Outside metals each face has its own zero, its vacuum level, so a change of binding energy between faces includes that of their potentials, and spectra wouldn't show it as it stands. Members can differ in their site and coverage, and their own records have the known errors."], "members": [{"member": "bare 4H-SiC(11-20)", "note": "1s of F, bonded to Si of the surface; counted from free HF's F bonded to H", "r²SCAN": -3.7, "HSE06": -3.82, "PBEsol": -3.7}, {"member": "bare AlN(10-10)", "note": "1s of F, bonded to Al of the surface; counted from free HF's F bonded to H; its sort is unchecked against measurements", "r²SCAN": -5.06, "HSE06": -5.18, "PBEsol": -5.02}, {"member": "bare GaN(10-10)", "note": "1s of F, bonded to Ga of the surface; counted from free HF's F bonded to H; its sort is unchecked against measurements", "r²SCAN": -5.64, "HSE06": -5.74, "PBEsol": -5.56}, {"member": "bare wurtzite ZnO(10-10)", "note": "1s of F, bonded to 2 Zn of the surface; counted from free HF's F bonded to H; its sort is unchecked against measurements", "r²SCAN": -5.43, "HSE06": -5.54, "PBEsol": -5.41}], "agreement": {"margin": 0.1, "all methods": {"on_each_member's_sign": {"agree": 4, "disagree": 0}, "on_each_pair's_order": {"agree": 6, "disagree": 0}}, "HSE06 against r²SCAN": {"on_each_member's_sign": {"agree": 4, "disagree": 0}, "on_each_pair's_order": {"agree": 6, "disagree": 0}, "mean_difference": -0.113, "mean_absolute_difference_as_percent_of_the_mean_size": 2.3, "mean_absolute_difference_in_changes_between_members_as_percent_of_their_mean_size": 1.1}, "PBEsol against r²SCAN": {"on_each_member's_sign": {"agree": 4, "disagree": 0}, "on_each_pair's_order": {"agree": 6, "disagree": 0}, "mean_difference": 0.035, "mean_absolute_difference_as_percent_of_the_mean_size": 0.7, "mean_absolute_difference_in_changes_between_members_as_percent_of_their_mean_size": 4.2}}}, {"quantity": "shift from the substrate's own line, of a surface atom that the species has changed, in eV", "methods_and_checks": ["Plane-wave PAW DFT in VASP 6.6.1, as the difference of total energies with and without a core hole, corrected on a surface for the hole's periodic images. Each functional takes the same structure, which r²SCAN+rVV10 in our DFT code relaxed, mostly from a learned potential's proposal. Each element's binding energies are tied to one measured line, so the functionals' agreement on their size shows little, and it's their changes between members that test them. The runs have a frozen core, and on our test molecules r²SCAN's 2p shifts of Al, Si, P and S were on average 6 to 7% larger than all-electron PySCF's, by up to 0.6 eV, and some metals' were off by as large a share or more. A small shift whose initial- and final-state parts nearly cancel can be off by a larger one. A member with unlike atoms of an element gives the sort that its note names. Unless the quantity names an element, that atom can be of another element from one member to the next, as the one that binds comes first. Outside metals each face has its own zero, its vacuum level, so a change of binding energy between faces includes that of their potentials, and spectra wouldn't show it as it stands. Members can differ in their site and coverage, and their own records have the known errors."], "members": [{"member": "bare 4H-SiC(11-20)", "note": "2p3/2 of surface Si bonded to 3 C, and to F of the species", "r²SCAN": 0.44, "HSE06": 0.43, "PBEsol": 0.38}, {"member": "bare AlN(10-10)", "note": "2p3/2 of surface Al bonded to 3 N, and to F of the species; its sort is unchecked against measurements", "r²SCAN": 0.66, "HSE06": 0.69, "PBEsol": 0.61}, {"member": "bare GaN(10-10)", "note": "2p3/2 of surface Ga bonded to 3 N, and to F of the species; its sort is unchecked against measurements", "r²SCAN": 0.4, "HSE06": 0.45, "PBEsol": 0.36}, {"member": "bare wurtzite ZnO(10-10)", "note": "2p3/2 of surface Zn bonded to 3 O, and to F of the species; the mean of 1 at 0.29 and 1 at 0.79 in r²SCAN; its sort is unchecked against measurements", "r²SCAN": 0.54, "HSE06": 0.58, "PBEsol": 0.5}], "agreement": {"margin": 0.1, "all methods": {"on_each_member's_sign": {"agree": 4, "disagree": 0}, "on_each_pair's_order": {"agree": 4, "disagree": 0, "too_close_to_tell": 2}}, "HSE06 against r²SCAN": {"on_each_member's_sign": {"agree": 4, "disagree": 0}, "on_each_pair's_order": {"agree": 4, "disagree": 0, "too_close_to_tell": 2}, "mean_difference": 0.0275, "mean_absolute_difference_as_percent_of_the_mean_size": 6.4, "mean_absolute_difference_in_changes_between_members_as_percent_of_their_mean_size": 21.6}, "PBEsol against r²SCAN": {"on_each_member's_sign": {"agree": 4, "disagree": 0}, "on_each_pair's_order": {"agree": 4, "disagree": 0, "too_close_to_tell": 2}, "mean_difference": -0.0475, "mean_absolute_difference_as_percent_of_the_mean_size": 9.3, "mean_absolute_difference_in_changes_between_members_as_percent_of_their_mean_size": 8.0}}}]}